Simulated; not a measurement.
{"formula": "VOF3", "space_group": "P2_1/c", "property": "Seebeck coefficient against doping and temperature", "of": {"carriers": "holes"}, "method": {"name": "Boltzmann equation at a constant relaxation time, on HSE06's bands with spin–orbit coupling, as our own script fitted them to its levels and r²SCAN's", "program": "The DFT code and BoltzTraP2 26.3.1", "known_error": "In our only tests with gaps over 1 eV in r²SCAN, on three oxides and TiCoSb, whose gaps reach 2.2 eV, it fell short of all 14 measured coefficients, typically by a third. Our checks add no k-points between the lines that a note describes, so a value can occasionally be off by several times what they show, above all where many bands cross near an edge, as in a supercell."}, "notes": ["Each mass is that of one parabolic band with as many holes and the same conductivity or Seebeck coefficient.", "The values without an axis are for grains of all orientations side by side. In so low a symmetry the axes are the conductivity's principal ones, which are found anew at each doping and temperature.", "While one sign of carrier conducts, the coefficient depends on how the relaxation time changes with energy, and not on its length. The second set of values has scattering in proportion to the density of states, which in doped crystals missed measurements by more, nearly always falling short, and sometimes had the wrong sign.", "Doping only moves the Fermi level in the static crystal's bands, which is crude at 10²¹ per cm³. Phonon drag and polarons are left out, and whether the crystal can be so doped or so heated isn't calculated.", "The remaining notes are on the crystal's structure and ground state.", "In our tests on thirteen oxides of pentavalent V, the gap in r²SCAN was from 13% narrower than the measured one to 30% wider, and more often wider."], "caution": "Some of these results are doubtful; see the notes after them.", "values": {"net_doping_per_cm3": [1e+18, 1e+19, 1e+20, 1e+21], "seebeck_coefficient_microvolt_per_K": {"300 K": [820, 622, 423, 225], "600 K": [873, 674, 476, 277], "900 K": [904, 705, 507, 308]}, "seebeck_coefficient_with_scattering_by_density_of_states_microvolt_per_K": {"300 K": [795, 596, 398, 204], "600 K": [870, 671, 473, 276], "900 K": [910, 712, 514, 316]}, "seebeck_coefficient_by_axis_microvolt_per_K": {"best conducting": {"300 K": [828, 630, 431, 232], "600 K": [876, 677, 479, 280], "900 K": [904, 706, 508, 309]}, "second": {"300 K": [810, 611, 413, 215], "600 K": [873, 674, 476, 278], "900 K": [905, 707, 508, 310]}, "third": {"300 K": [820, 622, 423, 224], "600 K": [866, 668, 470, 270], "900 K": [899, 700, 502, 303]}}, "conductivity_over_relaxation_time_1e18_per_ohm_m_s": {"300 K": [0.0016, 0.016, 0.16, 1.5], "600 K": [0.00094, 0.0094, 0.094, 0.9], "900 K": [0.00069, 0.0069, 0.069, 0.67]}, "conductivity_over_relaxation_time_by_axis_1e18_per_ohm_m_s": {"best conducting": {"300 K": [0.0021, 0.021, 0.21, 2.0], "600 K": [0.0013, 0.013, 0.13, 1.3], "900 K": [0.00097, 0.0097, 0.097, 0.94]}, "second": {"300 K": [0.0016, 0.016, 0.16, 1.4], "600 K": [0.0009, 0.009, 0.089, 0.85], "900 K": [0.00066, 0.0066, 0.066, 0.64]}, "third": {"300 K": [0.0011, 0.011, 0.11, 1.0], "600 K": [0.00062, 0.0062, 0.062, 0.59], "900 K": [0.00044, 0.0044, 0.044, 0.43]}}, "fermi_level_below_the_valence_band_top_eV": {"300 K": [-0.2, -0.14, -0.08, -0.02], "600 K": [-0.45, -0.33, -0.21, -0.09], "900 K": [-0.71, -0.53, -0.35, -0.17]}, "conductivity_mass_in_electron_masses": {"300 K": [18, 18, 18, 19], "600 K": [30, 30, 30, 31], "900 K": [41, 41, 41, 42]}, "seebeck_mass_in_electron_masses": {"300 K": [13, 13, 12, 12], "600 K": [9.4, 9.4, 9.4, 9.1], "900 K": [8.0, 8.0, 8.0, 7.8]}, "highest_power_factor_over_relaxation_time_1e10_W_per_m_K2_s": {"300 K": 7.5, "600 K": 6.9, "900 K": 6.4}, "doping_at_that_power_factor_per_cm3": {"300 K": 1e+21, "600 K": 1e+21, "900 K": 1e+21}, "seebeck_coefficient_at_that_power_factor_microvolt_per_K": {"300 K": 225, "600 K": 277, "900 K": 308}, "gap_of_these_bands_eV": 5.4}, "structure": {"cell": {"a": 5.483, "b": 4.991, "c": 9.255, "beta": 91.19}, "sites": [["V", "4e", 0.1746, 0.0836, 0.3758], ["O", "4e", 0.3029, 0.1664, 0.9406], ["F", "4e", 0.0478, 0.2066, 0.2102], ["F", "4e", 0.1537, 0.6365, 0.0458], ["F", "4e", 0.4105, 0.6105, 0.8146]], "relaxed_in": "r²SCAN+rVV10", "starting_structure": "a measured one from the Crystallography Open Database"}, "ground_state": {"method": "r²SCAN+rVV10", "program": "dft", "energy_above_hull_meV_per_atom": 0, "magnetic_order": "none"}, "notes_on_the_results": {"notes": ["The holes are so heavy that they may hop rather than move in bands, which the calculation assumes.", "The bands are r²SCAN's, corrected by a fit to HSE06's own levels at 38 k-points. Near the edges the fit misses a point that is left out of it by about 2 meV, on average.", "The bands have a gap of 5.40 eV, against a gap of 3.80 eV in r²SCAN with spin–orbit coupling.", "Within 0.3 eV of their top, the valence bands have maxima at the zone-boundary point k = (0.5, 0.5, 0) (one valley, shared by 2 bands), at Γ (one valley, 0.02 eV lower), at the zone-boundary point k = (0, 0, 0.5) (one valley, 0.07 eV lower), at the zone-boundary point k = (0.5, 0, 0) (one valley, 0.12 eV lower) and further off at other points. Here k is in the reciprocal axes of the conventional cell. Valleys with a barrier of under 15 meV between them count as one. Where two bands cross, the interpolation can make the crossing look like a valley.", "The sums count the calculated bands' states within 1.2 eV of the band edges, with BoltzTraP2's limit on the Fermi function's argument (fd._FD_XMAX) set to 60. For the second set, our script finds the mean squared velocity at each energy in bins of 0.005 meV, on up to eight randomly shifted k-meshes.", "BoltzTraP2 interpolated the bands from 236 k-points that symmetry leaves distinct, and misses further points near the edges by about 1 meV. The crystal's lattice planes lie up to 9.3 Å apart, so each k-point near a band edge was put on a line of 12 across the zone, at right angles to those planes. As a check, the sums were repeated with lines of half as many, and with a Fourier series that is smoother from one line to the next, each time with other random shifts. That changes the given tables of Seebeck coefficients and conductivities by 4% or less, with a coefficient's size taken as at least 86 μV/K and at most 500.", "The highest power factor is sought among the dopings of 10¹⁷ to 10²¹ per cm³ that give the coefficient the carriers' own sign, and leave the Fermi level within 0.5 eV of the gap. At 300, 600 and 900 K it is still rising at one of those limits."]}, "run_times": {"this_property": ["r²SCAN single point (20 atoms, 36 k-points): 10 s on 4 vCPUs (AMD EPYC).", "r²SCAN single point (20 atoms, 150 k-points): 8 s on 16 vCPUs (AMD EPYC).", "r²SCAN single point with band energies, 2 runs (20 atoms, 36 k-points): 7 s (bands at 46 k-points) and 9 s (bands at 93 k-points) on 16 vCPUs (AMD EPYC).", "r²SCAN+SOC single point with band energies, 4 runs (20 atoms, 36 k-points): from 12 s (bands at 8 k-points) to 26 s (bands at 48 k-points) on 16 vCPUs (AMD EPYC), summing to 74 s.", "Gaussian-process model of a hybrid's correction to the bands, 3 runs: 1 to 2 s each on 4 vCPUs (Intel Xeon), summing to 5 s.", "HSE06+SOC single point with band energies, 3 runs (20 atoms, 18 k-points, light settings): from 84 s (bands at 9 k-points) to 2.0 min (bands at 12 k-points) on 16 vCPUs (AMD EPYC), summing to 4.8 min.", "r²SCAN+SOC single point with band energies, 3 runs (20 atoms, 36 k-points, bands at 62 k-points): 57 to 67 s each on 16 vCPUs (Intel Xeon), summing to 3.1 min.", "BoltzTraP2, band interpolation and Boltzmann transport, 3 runs (20 atoms, 22 bands): from 18 s (122 irreducible k-points) to 25 s (236 irreducible k-points) on 4 vCPUs (AMD EPYC), summing to 62 s.", "BoltzTraP2, band interpolation and search for valleys (20 atoms, 22 bands, 56 irreducible k-points): 3 s on 4 vCPUs (AMD EPYC).", "Together these used 2.6 vCPU-hours."]}}